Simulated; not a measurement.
{"series": "Selective deposition: a layer of HexSH [hexanethiol] on each surface", "what_changes": "the surface", "about": "These values are gathered from the members' own records, and the series may have further members that aren't given here. A pair of members is compared in the methods that have both. The methods disagree on it if two put it in opposite orders, each by more than any stated margin, and it's otherwise too close to tell if one is within that margin. Signs are counted likewise. A percentage is null where the mean size is within the margin. Agreement between methods doesn't show that they're right.", "quantities": [{"quantity": "the energy of adding the first molecule, in eV", "methods_and_checks": [{"for": ["amorphous Al₂O₃ with 7.2 OH per nm²", "amorphous HfO₂ with 6.7 OH per nm²", "amorphous SiO₂ with 4.1 OH per nm²", "amorphous Si₃N₄ with 4.3 NH₂ and 4.3 NH per nm²"], "about": "Plane-wave PAW DFT on slabs in the DFT code, with no zero-point terms. Learned potentials proposed the packings, r²SCAN+rVV10 relaxed them, and any other method is a single point on those. Each energy is that of its own equation, and the full layer is by our own criterion. A lower packing may exist. This method's transition states missed our check against measurements: r²SCAN+rVV10 put 18 of 19, mostly of small molecules on silicon and metals, lower against the gas than experiments do, and was off by 0.38 eV on average (76% of their mean size, or 3.7 decades in a rate at 250 °C), and rev-vdW-DF2 by 0.30 eV (59%). A second check judged r²SCAN+rVV10's mean errors by pass marks that we fixed beforehand. Its measurements are mostly of small molecules, and its desorptions mostly of weakly bound ones, near 200 K. The 55 free-energy barriers to desorption from metals were 22% off, mostly too high, which passes, but is no better than guessing one value for all (rev-vdW-DF2 was 30% off, mostly too low, and misses). Without Au and Ag r²SCAN+rVV10's error is 32%, which would miss. The 31 on bare oxides and graphite were 18% off, which passes (rev-vdW-DF2 was 29% off, and misses). The 20 prefactors of desorption were 1.5 decades off, mostly too high, which only just passes, but is no better than guessing one value for all. The 16 free-energy barriers to a first reaction on metals were 26% off, mostly too low, which misses (rev-vdW-DF2 was 26% off, mostly too low, and misses). The 14 free-energy barriers to a layer's decomposition on metals were 51% off, mostly too high, which misses, and is no better than guessing one value for all (rev-vdW-DF2 was 50% off, and misses). The worst was four times too high, in a perfect layer that left its fragments no free site, and 3 more layers gave no value. The 10 chances that a precursor reacts at a collision were 4.2 decades off, too high in 8, which misses, and is no better than guessing one value for all (rev-vdW-DF2 was 4.0 decades off, too high in 8, and misses). About half of those references are our estimates from the dose that saturates a face, whereas the calculation is for its best site. The 12 chances that H₂ or CH₄ reacts at a collision with a metal were 1.6 decades off, too high in 12, which passes (rev-vdW-DF2 was 1.0 decades off, too high in 10, and passes). The 43 full layers' densities were 27% off, which misses. On metals the outcome was right for 42 of 43 molecules that react on heating, and 18 of 27 that leave whole, which misses. Another 5 of its slowest cases hadn't ended. No rate was checked for a precursor of Mo, Ru or Hf, on a native oxide, or for any precursor on a layer. These are calculated steps on ideal slabs, and no forecast of whether or where a film grows, even where the methods agree. A rule that we built on such steps called 22 of 50 published cases of selective deposition rightly (44%), where always saying “no selectivity” gets 25."}, {"for": ["bare Cu(111)", "bare Mo(110)", "bare Ru(0001)", "bare TiN(100)", "bare W(110)"], "about": "Plane-wave PAW DFT on slabs in the DFT code, with no zero-point terms. Learned potentials proposed the packings, r²SCAN+rVV10 relaxed them, and any other method is a single point on those. Each energy is that of its own equation, and the full layer is by our own criterion. A lower packing may exist. This method's transition states missed our check against measurements: r²SCAN+rVV10 put 18 of 19, mostly of small molecules on silicon and metals, lower against the gas than experiments do, and was off by 0.38 eV on average (76% of their mean size, or 3.7 decades in a rate at 250 °C), and rev-vdW-DF2 by 0.30 eV (59%). A second check judged r²SCAN+rVV10's mean errors by pass marks that we fixed beforehand. Its measurements are mostly of small molecules, and its desorptions mostly of weakly bound ones, near 200 K. The 55 free-energy barriers to desorption from metals were 22% off, mostly too high, which passes, but is no better than guessing one value for all (rev-vdW-DF2 was 30% off, mostly too low, and misses). Without Au and Ag r²SCAN+rVV10's error is 32%, which would miss. The 31 on bare oxides and graphite were 18% off, which passes (rev-vdW-DF2 was 29% off, and misses). The 20 prefactors of desorption were 1.5 decades off, mostly too high, which only just passes, but is no better than guessing one value for all. The 16 free-energy barriers to a first reaction on metals were 26% off, mostly too low, which misses (rev-vdW-DF2 was 26% off, mostly too low, and misses). The 14 free-energy barriers to a layer's decomposition on metals were 51% off, mostly too high, which misses, and is no better than guessing one value for all (rev-vdW-DF2 was 50% off, and misses). The worst was four times too high, in a perfect layer that left its fragments no free site, and 3 more layers gave no value. The 10 chances that a precursor reacts at a collision were 4.2 decades off, too high in 8, which misses, and is no better than guessing one value for all (rev-vdW-DF2 was 4.0 decades off, too high in 8, and misses). About half of those references are our estimates from the dose that saturates a face, whereas the calculation is for its best site. The 12 chances that H₂ or CH₄ reacts at a collision with a metal were 1.6 decades off, too high in 12, which passes (rev-vdW-DF2 was 1.0 decades off, too high in 10, and passes). The 43 full layers' densities were 27% off, which misses. On metals the outcome was right for 42 of 43 molecules that react on heating, and 18 of 27 that leave whole, which misses. Another 5 of its slowest cases hadn't ended. No rate was checked for a precursor of Mo, Ru or Hf, on a native oxide, or for any precursor on a layer. The agreement is also counted without RPBE, for lack of a dispersion term. These are calculated steps on ideal slabs, and no forecast of whether or where a film grows, even where the methods agree. A rule that we built on such steps called 22 of 50 published cases of selective deposition rightly (44%), where always saying “no selectivity” gets 25."}], "members": [{"member": "amorphous HfO₂ with 6.7 OH per nm²", "note": "HexSH + OH* → C₆H₁₃S* + H₂O, up to 4.2 per nm². Its own record lists a doubt.", "r²SCAN+rVV10": -0.38, "rev-vdW-DF2": -0.27, "optB88-vdW": -0.47, "HSE06-D3(BJ)": -0.76, "ωB97M-V": -0.45}, {"member": "amorphous SiO₂ with 4.1 OH per nm²", "note": "HexSH + OH* → C₆H₁₃S* + H₂O, up to 3.4 per nm². Its own record lists a doubt.", "r²SCAN+rVV10": -0.01, "rev-vdW-DF2": -0.03, "optB88-vdW": -0.29, "HSE06-D3(BJ)": -0.21, "ωB97M-V": -0.08}, {"member": "amorphous Si₃N₄ with 4.3 NH₂ and 4.3 NH per nm²", "note": "HexSH → C₆H₁₃S* + H*, up to 2.6 per nm². Each opens a bond of the face's. Its own record lists a doubt.", "r²SCAN+rVV10": -1.61, "rev-vdW-DF2": -1.46, "optB88-vdW": -1.68, "HSE06-D3(BJ)": -1.76, "ωB97M-V": -1.62}, {"member": "bare Cu(111)", "note": "HexSH → C₆H₁₃S* + ½ H₂ (scission of its S–H bond), up to 6.1 per nm².", "r²SCAN+rVV10": -1.84, "rev-vdW-DF2": -1.42, "optB88-vdW": -1.51, "RPBE": -0.01}, {"member": "bare Mo(110)", "note": "HexSH → C₆H₁₃S* + ½ H₂ (scission of its S–H bond), up to 5.9 per nm².", "r²SCAN+rVV10": -3.25, "rev-vdW-DF2": -2.99, "optB88-vdW": -3.0, "RPBE": -1.56}, {"member": "bare Ru(0001)", "note": "HexSH → C₆H₁₃S* + ½ H₂ (scission of its S–H bond), up to 5.7 per nm².", "r²SCAN+rVV10": -3.2, "rev-vdW-DF2": -2.84, "optB88-vdW": -2.82, "RPBE": -1.26}, {"member": "bare TiN(100)", "note": "HexSH → C₆H₁₃S* + ½ H₂ (scission of its S–H bond on the face's metal atoms), up to 5.6 per nm². Its own record lists a doubt.", "r²SCAN+rVV10": -1.79, "rev-vdW-DF2": -1.51, "optB88-vdW": -1.72, "RPBE": -0.11}, {"member": "bare W(110)", "note": "HexSH → C₆H₁₃S* + ½ H₂ (scission of its S–H bond), up to 6.1 per nm².", "r²SCAN+rVV10": -3.06, "rev-vdW-DF2": -2.76, "optB88-vdW": -2.78, "RPBE": -1.42}]}, {"quantity": "the mean energy of adding a molecule, up to the full layer, in eV", "methods_and_checks": [{"for": ["amorphous Al₂O₃ with 7.2 OH per nm²", "amorphous HfO₂ with 6.7 OH per nm²", "amorphous SiO₂ with 4.1 OH per nm²", "amorphous Si₃N₄ with 4.3 NH₂ and 4.3 NH per nm²"], "about": "Plane-wave PAW DFT on slabs in the DFT code, with no zero-point terms. Learned potentials proposed the packings, r²SCAN+rVV10 relaxed them, and any other method is a single point on those. Each energy is that of its own equation, and the full layer is by our own criterion. A lower packing may exist. This method's transition states missed our check against measurements: r²SCAN+rVV10 put 18 of 19, mostly of small molecules on silicon and metals, lower against the gas than experiments do, and was off by 0.38 eV on average (76% of their mean size, or 3.7 decades in a rate at 250 °C), and rev-vdW-DF2 by 0.30 eV (59%). A second check judged r²SCAN+rVV10's mean errors by pass marks that we fixed beforehand. Its measurements are mostly of small molecules, and its desorptions mostly of weakly bound ones, near 200 K. The 55 free-energy barriers to desorption from metals were 22% off, mostly too high, which passes, but is no better than guessing one value for all (rev-vdW-DF2 was 30% off, mostly too low, and misses). Without Au and Ag r²SCAN+rVV10's error is 32%, which would miss. The 31 on bare oxides and graphite were 18% off, which passes (rev-vdW-DF2 was 29% off, and misses). The 20 prefactors of desorption were 1.5 decades off, mostly too high, which only just passes, but is no better than guessing one value for all. The 16 free-energy barriers to a first reaction on metals were 26% off, mostly too low, which misses (rev-vdW-DF2 was 26% off, mostly too low, and misses). The 14 free-energy barriers to a layer's decomposition on metals were 51% off, mostly too high, which misses, and is no better than guessing one value for all (rev-vdW-DF2 was 50% off, and misses). The worst was four times too high, in a perfect layer that left its fragments no free site, and 3 more layers gave no value. The 10 chances that a precursor reacts at a collision were 4.2 decades off, too high in 8, which misses, and is no better than guessing one value for all (rev-vdW-DF2 was 4.0 decades off, too high in 8, and misses). About half of those references are our estimates from the dose that saturates a face, whereas the calculation is for its best site. The 12 chances that H₂ or CH₄ reacts at a collision with a metal were 1.6 decades off, too high in 12, which passes (rev-vdW-DF2 was 1.0 decades off, too high in 10, and passes). The 43 full layers' densities were 27% off, which misses. On metals the outcome was right for 42 of 43 molecules that react on heating, and 18 of 27 that leave whole, which misses. Another 5 of its slowest cases hadn't ended. No rate was checked for a precursor of Mo, Ru or Hf, on a native oxide, or for any precursor on a layer. These are calculated steps on ideal slabs, and no forecast of whether or where a film grows, even where the methods agree. A rule that we built on such steps called 22 of 50 published cases of selective deposition rightly (44%), where always saying “no selectivity” gets 25."}, {"for": ["bare Cu(111)", "bare Mo(110)", "bare Ru(0001)", "bare TiN(100)", "bare W(110)"], "about": "Plane-wave PAW DFT on slabs in the DFT code, with no zero-point terms. Learned potentials proposed the packings, r²SCAN+rVV10 relaxed them, and any other method is a single point on those. Each energy is that of its own equation, and the full layer is by our own criterion. A lower packing may exist. This method's transition states missed our check against measurements: r²SCAN+rVV10 put 18 of 19, mostly of small molecules on silicon and metals, lower against the gas than experiments do, and was off by 0.38 eV on average (76% of their mean size, or 3.7 decades in a rate at 250 °C), and rev-vdW-DF2 by 0.30 eV (59%). A second check judged r²SCAN+rVV10's mean errors by pass marks that we fixed beforehand. Its measurements are mostly of small molecules, and its desorptions mostly of weakly bound ones, near 200 K. The 55 free-energy barriers to desorption from metals were 22% off, mostly too high, which passes, but is no better than guessing one value for all (rev-vdW-DF2 was 30% off, mostly too low, and misses). Without Au and Ag r²SCAN+rVV10's error is 32%, which would miss. The 31 on bare oxides and graphite were 18% off, which passes (rev-vdW-DF2 was 29% off, and misses). The 20 prefactors of desorption were 1.5 decades off, mostly too high, which only just passes, but is no better than guessing one value for all. The 16 free-energy barriers to a first reaction on metals were 26% off, mostly too low, which misses (rev-vdW-DF2 was 26% off, mostly too low, and misses). The 14 free-energy barriers to a layer's decomposition on metals were 51% off, mostly too high, which misses, and is no better than guessing one value for all (rev-vdW-DF2 was 50% off, and misses). The worst was four times too high, in a perfect layer that left its fragments no free site, and 3 more layers gave no value. The 10 chances that a precursor reacts at a collision were 4.2 decades off, too high in 8, which misses, and is no better than guessing one value for all (rev-vdW-DF2 was 4.0 decades off, too high in 8, and misses). About half of those references are our estimates from the dose that saturates a face, whereas the calculation is for its best site. The 12 chances that H₂ or CH₄ reacts at a collision with a metal were 1.6 decades off, too high in 12, which passes (rev-vdW-DF2 was 1.0 decades off, too high in 10, and passes). The 43 full layers' densities were 27% off, which misses. On metals the outcome was right for 42 of 43 molecules that react on heating, and 18 of 27 that leave whole, which misses. Another 5 of its slowest cases hadn't ended. No rate was checked for a precursor of Mo, Ru or Hf, on a native oxide, or for any precursor on a layer. The agreement is also counted without RPBE, for lack of a dispersion term. These are calculated steps on ideal slabs, and no forecast of whether or where a film grows, even where the methods agree. A rule that we built on such steps called 22 of 50 published cases of selective deposition rightly (44%), where always saying “no selectivity” gets 25."}], "members": [{"member": "amorphous HfO₂ with 6.7 OH per nm²", "note": "HexSH + OH* → C₆H₁₃S* + H₂O, up to 4.2 per nm². Its own record lists a doubt.", "r²SCAN+rVV10": -0.12, "rev-vdW-DF2": -0.11, "optB88-vdW": -0.28, "HSE06-D3(BJ)": -0.37, "ωB97M-V": -0.21}, {"member": "amorphous SiO₂ with 4.1 OH per nm²", "note": "HexSH + OH* → C₆H₁₃S* + H₂O, up to 3.4 per nm². Its own record lists a doubt.", "r²SCAN+rVV10": 0.26, "rev-vdW-DF2": 0.19, "optB88-vdW": 0.0, "HSE06-D3(BJ)": 0.06, "ωB97M-V": 0.15}, {"member": "amorphous Si₃N₄ with 4.3 NH₂ and 4.3 NH per nm²", "note": "HexSH → C₆H₁₃S* + H*, up to 2.6 per nm². Each opens a bond of the face's. Its own record lists a doubt.", "r²SCAN+rVV10": -1.15, "rev-vdW-DF2": -1.03, "optB88-vdW": -1.26, "HSE06-D3(BJ)": -1.25, "ωB97M-V": -1.17}, {"member": "bare Cu(111)", "note": "HexSH → C₆H₁₃S* + ½ H₂ (scission of its S–H bond), up to 6.1 per nm².", "r²SCAN+rVV10": -1.75, "rev-vdW-DF2": -1.44, "optB88-vdW": -1.63, "RPBE": 0.17}, {"member": "bare Mo(110)", "note": "HexSH → C₆H₁₃S* + ½ H₂ (scission of its S–H bond), up to 5.9 per nm².", "r²SCAN+rVV10": -2.9, "rev-vdW-DF2": -2.69, "optB88-vdW": -2.86, "RPBE": -1.02}, {"member": "bare Ru(0001)", "note": "HexSH → C₆H₁₃S* + ½ H₂ (scission of its S–H bond), up to 5.7 per nm².", "r²SCAN+rVV10": -2.6, "rev-vdW-DF2": -2.39, "optB88-vdW": -2.5, "RPBE": -0.83}, {"member": "bare TiN(100)", "note": "HexSH → C₆H₁₃S* + ½ H₂ (scission of its S–H bond on the face's metal atoms), up to 5.6 per nm². Its own record lists a doubt.", "r²SCAN+rVV10": -1.67, "rev-vdW-DF2": -1.49, "optB88-vdW": -1.77, "RPBE": 0.16}, {"member": "bare W(110)", "note": "HexSH → C₆H₁₃S* + ½ H₂ (scission of its S–H bond), up to 6.1 per nm².", "r²SCAN+rVV10": -2.79, "rev-vdW-DF2": -2.59, "optB88-vdW": -2.74, "RPBE": -0.95}]}]}